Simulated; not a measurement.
{"material": "amorphous Al₂O₃ on GaAs", "family": "amorphous oxides melted in DFT on cubic channels", "design": {"channel": "GaAs", "host": "Al", "guest": null, "share": 0.5, "nitrogen": 0}, "what": "one periodic stack of amorphous Al₂O₃ and GaAs(001), with two interfaces", "formula": "Al62Ga48As40O105", "method": "A stack is periodic, with two abrupt interfaces on GaAs(001), and has no native oxide, interlayer, hydrogen or fixed charge. Both of the channel's faces end in Ga. The insulator has just enough extra anions to take the electrons of the faces' cut bonds. The insulator was first melted and quenched between the faces by the learned potential PET-MAD. It was melted again by Langevin dynamics in r²SCAN (420 eV, Γ point, steps of 3 fs, every mass set to 25 u), for 3.6 ps at 4500 K, and cooled over 8.1 ps. The channel was held as the potential had left it, and its outer three planes were freed below 1100 K. Then r²SCAN relaxed it for up to about eight steps at one k-point, with the channel's inner planes held, and lined up the two sides by the potentials at their atoms. The insulator's edges are medians over 6 cells of the glass alone, which PET-MAD quenched and r²SCAN relaxed. They are from PBE0 with 1/ε∞ of exact exchange, in one snapshot of PET-MAD's zero-point and 300 K vibrations. The channel's edges are HSE06's at r²SCAN's lattice, with the valence edge raised as spin–orbit coupling raises r²SCAN's. The code is our DFT code, but for the channel's lattice and spin–orbit shift and the glass's ε∞, which are VASP's.", "check_against_measurements": {"summary": "This method failed its check, on eight pairs whose measured values were already known, all by internal photoemission in one group. The insulator's conduction edge over the channel's valence edge was 0.46 eV off about its mean miss (root mean square), where 0.35 was asked. The same stacks gave about 0.6 without the DFT melt, and one value for every pair would give 0.22. The edge lay 0.4 eV too low on silicon, on average, with ZrO₂'s 0.9 eV too low, and 0.4 eV too high on Ge and GaAs. Barriers for holes weren't scored. The channel's gap, which the barrier for electrons subtracts, is unchecked, as are the density, the permittivity and the bonds.", "properties": {}}, "caveats": ["The channel's faces keep much of the shape that the potential gave them. In trials, about three quarters of silicon's bonds to the insulator outlasted the DFT melt, and a third of Ge's and GaAs's. A silica-rich glass may melt only in part, as half or more of a silica layer's bonds outlasted it too.", "A stack has a gap if r²SCAN gives it over 0.3 eV at its one k-point. The others are averaged in, and the mean is unsound if they are the majority.", "By our own rule, a cell is partly crystallised if its cations' strongest Bragg peak is over half a perfect crystal's. Glassy ones have 0.15 to 0.4 of it, and some lie between.", "The hybrid's gaps of these glasses can miss those of real films by about 2 eV either way. Silica's is 9.9 eV against a measured 8.9 (Afanas'ev and Stesmans, 2000)."], "against_photoemission": "In this design's mean, the insulator's conduction edge over the channel's valence edge is 0.31 eV above one group's measured value, and the barrier for holes is 0.88 eV above what follows from that group's gap of the insulator. Without the DFT melt, the insulator's conduction edge over the channel's valence edge is 0.15 eV above one group's measured value, and the barrier for holes is 1.05 eV above what follows from that group's gap of the insulator.", "this_stack": {"electron_barrier_ev": 2.485, "hole_barrier_ev": 3.534, "r2scan_gap_at_one_k_point_ev": 1.679}, "mean_of_all_stacks": {"electron_barrier_ev": 2.508, "hole_barrier_ev": 3.51, "percent_with_a_gap": 100.0}, "partly_crystallised": false, "strongest_bragg_peak_of_the_cations": 0.155, "mean_atom_of_the_channel_faces": {"bonds_to_insulator_anions": 2.0, "bonds_to_insulator_cations": 0.312, "bonds_along_the_face": 0.0, "share_with_under_four_bonds": 0.062}, "largest_force_left_ev_angstrom": 0.054, "without_the_dft_melt": {"electron_barrier_ev": 1.697, "hole_barrier_ev": 4.321}, "share_of_face_bonds_that_outlasted_the_dft_melt": 0.38, "share_of_insulator_bonds_that_outlasted_it": 0.1, "oxygen_oxygen_bonds": 0, "structure_from_learned_potential": {"lattice_angstrom": [[11.336, 0.0, 0.0], [0.0, 11.336, 0.0], [0.0, 0.0, 31.38]], "sites_fractional": [["Ga", 0.0279, 0.0499, 0.4554], ["Ga", 0.2374, 0.2689, 0.4477], ["Ga", 0.9778, 0.4866, 0.4518], ["Ga", 0.2224, 0.7682, 0.4725], ["Ga", 0.5419, 0.038, 0.4517], ["Ga", 0.7624, 0.2598, 0.447], ["Ga", 0.5095, 0.5379, 0.443], ["Ga", 0.734, 0.7384, 0.4493], ["As", 0.1213, 0.3922, 0.4031], ["As", 0.382, 0.1379, 0.4112], ["As", 0.1277, 0.8857, 0.4142], ["As", 0.3642, 0.6509, 0.4063], ["As", 0.6236, 0.3819, 0.407], ["As", 0.886, 0.1336, 0.4046], ["As", 0.6242, 0.8814, 0.4059], ["As", 0.8744, 0.6278, 0.4068], ["Ga", 0.0051, 0.2558, 0.3592], ["Ga", 0.2544, 0.0001, 0.365], ["Ga", 0.006, 0.7581, 0.3642], ["Ga", 0.2604, 0.5133, 0.3608], ["Ga", 0.5021, 0.2548, 0.3614], ["Ga", 0.7554, 0.0017, 0.3619], ["Ga", 0.4993, 0.7538, 0.3606], ["Ga", 0.7518, 0.5021, 0.3609], ["As", 0.125, 0.125, 0.3161], ["As", 0.375, 0.375, 0.3161], ["As", 0.125, 0.625, 0.3161], ["As", 0.375, 0.875, 0.3161], ["As", 0.625, 0.125, 0.3161], ["As", 0.875, 0.375, 0.3161], ["As", 0.625, 0.625, 0.3161], ["As", 0.875, 0.875, 0.3161], ["Ga", 0.0, 0.0, 0.2709], ["Ga", 0.25, 0.25, 0.2709], ["Ga", 0.0, 0.5, 0.2709], ["Ga", 0.25, 0.75, 0.2709], ["Ga", 0.5, 0.0, 0.2709], ["Ga", 0.75, 0.25, 0.2709], ["Ga", 0.5, 0.5, 0.2709], ["Ga", 0.75, 0.75, 0.2709], ["As", 0.125, 0.375, 0.2258], ["As", 0.375, 0.125, 0.2258], ["As", 0.125, 0.875, 0.2258], ["As", 0.375, 0.625, 0.2258], ["As", 0.625, 0.375, 0.2258], ["As", 0.875, 0.125, 0.2258], ["As", 0.625, 0.875, 0.2258], ["As", 0.875, 0.625, 0.2258], ["Ga", 0.0, 0.25, 0.1806], ["Ga", 0.25, 0.0, 0.1806], ["Ga", 0.0, 0.75, 0.1806], ["Ga", 0.25, 0.5, 0.1806], ["Ga", 0.5, 0.25, 0.1806], ["Ga", 0.75, 0.0, 0.1806], ["Ga", 0.5, 0.75, 0.1806], ["Ga", 0.75, 0.5, 0.1806], ["As", 0.125, 0.125, 0.1355], ["As", 0.375, 0.375, 0.1355], ["As", 0.125, 0.625, 0.1355], ["As", 0.375, 0.875, 0.1355], ["As", 0.625, 0.125, 0.1355], ["As", 0.875, 0.375, 0.1355], ["As", 0.625, 0.625, 0.1355], ["As", 0.875, 0.875, 0.1355], ["Ga", 0.0052, 0.9958, 0.0915], ["Ga", 0.2604, 0.245, 0.089], ["Ga", 0.9994, 0.5016, 0.0904], ["Ga", 0.2487, 0.7471, 0.0898], ["Ga", 0.5093, 0.9909, 0.089], ["Ga", 0.7573, 0.2407, 0.0909], ["Ga", 0.506, 0.4927, 0.0894], ["Ga", 0.7552, 0.7439, 0.0868], ["As", 0.1357, 0.3791, 0.0445], ["As", 0.3794, 0.1081, 0.0433], ["As", 0.1202, 0.8731, 0.044], ["As", 0.371, 0.6127, 0.047], ["As", 0.6225, 0.3501, 0.0474], ["As", 0.8891, 0.1202, 0.0462], ["As", 0.6295, 0.8672, 0.0374], ["As", 0.8685, 0.6051, 0.0419], ["Ga", 0.9959, 0.2698, 0.0045], ["Ga", 0.2573, 0.9839, 0.9975], ["Ga", 0.0204, 0.7127, 0.0038], ["Ga", 0.2189, 0.524, 0.9939], ["Ga", 0.5355, 0.1966, 0.0011], ["Ga", 0.7708, 0.9998, 0.9974], ["Ga", 0.4585, 0.7604, 0.0009], ["Ga", 0.7332, 0.4528, 0.9939], ["O", 0.03, 0.4879, 0.6618], ["O", 0.1035, 0.3729, 0.8485], ["O", 0.1039, 0.2866, 0.6331], ["O", 0.6188, 0.704, 0.6842], ["O", 0.4025, 0.7817, 0.5838], ["O", 0.9223, 0.453, 0.8968], ["Al", 0.2646, 0.2813, 0.6256], ["Al", 0.9938, 0.0787, 0.7442], ["Al", 0.8215, 0.1582, 0.8127], ["Al", 0.7211, 0.2985, 0.6011], ["O", 0.9975, 0.5187, 0.5112], ["O", 0.8029, 0.0332, 0.8442], ["O", 0.6328, 0.2564, 0.8736], ["Al", 0.7244, 0.5624, 0.5876], ["Al", 0.6682, 0.1763, 0.9249], ["O", 0.9253, 0.2654, 0.8289], ["Al", 0.5266, 0.5621, 0.9445], ["O", 0.8517, 0.1305, 0.7556], ["Al", 0.9635, 0.5152, 0.7468], ["Al", 0.5398, 0.7108, 0.7759], ["Al", 0.1852, 0.0822, 0.6835], ["Al", 0.5462, 0.6368, 0.522], ["Al", 0.9605, 0.7859, 0.7176], ["O", 0.4305, 0.666, 0.7379], ["Al", 0.0879, 0.2252, 0.8266], ["O", 0.1926, 0.607, 0.4837], ["O", 0.0585, 0.6233, 0.8626], ["Al", 0.9972, 0.8527, 0.9282], ["O", 0.23, 0.2357, 0.7975], ["O", 0.1454, 0.8221, 0.9112], ["O", 0.2587, 0.6794, 0.8059], ["O", 0.5692, 0.7907, 0.5297], ["O", 0.5022, 0.6493, 0.8271], ["Al", 0.0676, 0.6256, 0.6399], ["O", 0.8299, 0.5185, 0.7113], ["Al", 0.1719, 0.9058, 0.7683], ["Al", 0.3575, 0.6149, 0.8423], ["O", 0.7931, 0.8848, 0.637], ["O", 0.8689, 0.3628, 0.4753], ["Al", 0.9032, 0.4022, 0.5289], ["O", 0.1136, 0.8624, 0.8215], ["O", 0.2077, 0.6945, 0.6414], ["Al", 0.4964, 0.4642, 0.6111], ["O", 0.2784, 0.1235, 0.6407], ["Al", 0.344, 0.3369, 0.8122], ["O", 0.0521, 0.0848, 0.7982], ["Al", 0.0683, 0.9937, 0.8468], ["O", 0.9678, 0.9465, 0.8849], ["O", 0.7993, 0.8198, 0.4914], ["O", 0.2354, 0.2085, 0.5686], ["O", 0.176, 0.6767, 0.9809], ["O", 0.9367, 0.093, 0.6115], ["Al", 0.7214, 0.8297, 0.5379], ["Al", 0.954, 0.4215, 0.842], ["Al", 0.874, 0.4709, 0.6586], ["O", 0.004, 0.2947, 0.5521], ["O", 0.1917, 0.0691, 0.9563], ["O", 0.6713, 0.1717, 0.7951], ["O", 0.6794, 0.1318, 0.9817], ["O", 0.5253, 0.0156, 0.5102], ["Al", 0.2155, 0.8246, 0.6741], ["Al", 0.883, 0.3279, 0.9318], ["O", 0.4353, 0.5402, 0.5003], ["O", 0.2313, 0.039, 0.734], ["O", 0.6986, 0.2244, 0.5532], ["O", 0.6724, 0.6261, 0.7655], ["O", 0.6834, 0.4989, 0.8415], ["O", 0.0195, 0.9226, 0.7395], ["O", 0.687, 0.7944, 0.8537], ["O", 0.4163, 0.6666, 0.9515], ["O", 0.2433, 0.5805, 0.5621], ["Al", 0.287, 0.5124, 0.5118], ["Al", 0.7896, 0.0206, 0.6071], ["O", 0.2684, 0.2945, 0.9118], ["O", 0.6889, 0.0132, 0.9112], ["Al", 0.1551, 0.1819, 0.9239], ["O", 0.8116, 0.5959, 0.6339], ["O", 0.6877, 0.0054, 0.7089], ["O", 0.7044, 0.1422, 0.6291], ["O", 0.572, 0.5607, 0.57], ["Al", 0.5516, 0.3453, 0.7309], ["O", 0.0131, 0.6423, 0.5875], ["O", 0.5385, 0.8603, 0.774], ["Al", 0.7302, 0.4899, 0.7888], ["O", 0.6062, 0.5548, 0.9907], ["O", 0.7667, 0.7137, 0.5718], ["Al", 0.1597, 0.7392, 0.8548], ["Al", 0.4389, 0.8963, 0.6217], ["O", 0.352, 0.8756, 0.6645], ["Al", 0.1455, 0.2569, 0.5275], ["O", 0.5915, 0.2057, 0.7068], ["Al", 0.017, 0.5782, 0.9132], ["O", 0.5421, 0.0145, 0.8446], ["Al", 0.6741, 0.9444, 0.8607], ["O", 0.5064, 0.2038, 0.9415], ["O", 0.8843, 0.9471, 0.9555], ["Al", 0.273, 0.7482, 0.9384], ["O", 0.7256, 0.9804, 0.5572], ["O", 0.3028, 0.9625, 0.8011], ["O", 0.636, 0.5907, 0.9077], ["O", 0.3157, 0.463, 0.8457], ["O", 0.0042, 0.6615, 0.7449], ["Al", 0.5518, 0.1715, 0.8317], ["O", 0.9775, 0.0094, 0.5067], ["O", 0.1328, 0.1731, 0.4792], ["O", 0.4275, 0.5934, 0.6367], ["Al", 0.0941, 0.3338, 0.69], ["Al", 0.0355, 0.9704, 0.6156], ["O", 0.4546, 0.1179, 0.7808], ["O", 0.6289, 0.6229, 0.4732], ["O", 0.1516, 0.5013, 0.9314], ["O", 0.672, 0.1388, 0.4718], ["Al", 0.27, 0.0675, 0.5868], ["O", 0.8873, 0.4908, 0.7972], ["O", 0.0614, 0.1648, 0.7024], ["O", 0.7921, 0.4409, 0.5628], ["O", 0.2102, 0.7936, 0.7297], ["Al", 0.461, 0.9658, 0.7998], ["O", 0.7209, 0.371, 0.9358], ["Al", 0.2059, 0.4236, 0.8869], ["O", 0.033, 0.3826, 0.7373], ["Al", 0.6921, 0.8638, 0.6806], ["O", 0.8332, 0.1844, 0.9161], ["Al", 0.3204, 0.6626, 0.603], ["O", 0.0995, 0.7786, 0.5176], ["O", 0.2393, 0.3649, 0.5014], ["O", 0.4036, 0.996, 0.5789], ["O", 0.3432, 0.8611, 0.9724], ["O", 0.4858, 0.4563, 0.6972], ["O", 0.2942, 0.6916, 0.8841], ["O", 0.8609, 0.3292, 0.6312], ["O", 0.2555, 0.3222, 0.6856], ["Al", 0.4879, 0.6161, 0.6881], ["Al", 0.4413, 0.8891, 0.5343], ["Al", 0.6981, 0.1294, 0.7424], ["O", 0.4871, 0.4326, 0.9123], ["Al", 0.7419, 0.6484, 0.7149], ["O", 0.4119, 0.3568, 0.7618], ["Al", 0.091, 0.6306, 0.5369], ["O", 0.8881, 0.385, 0.9852], ["Al", 0.847, 0.0329, 0.9049], ["Al", 0.4263, 0.2898, 0.9056], ["O", 0.1217, 0.9496, 0.6609], ["Al", 0.6557, 0.0985, 0.527], ["Al", 0.6392, 0.6523, 0.8583], ["Al", 0.3356, 0.4215, 0.7164], ["O", 0.4257, 0.2546, 0.8492], ["O", 0.3801, 0.3684, 0.6076], ["Al", 0.6414, 0.4214, 0.8903], ["O", 0.2421, 0.534, 0.7262], ["O", 0.8035, 0.7899, 0.7149], ["O", 0.963, 0.7031, 0.9441], ["O", 0.6731, 0.38, 0.7587], ["Al", 0.6111, 0.0869, 0.6683], ["O", 0.9547, 0.8708, 0.5841], ["O", 0.343, 0.8484, 0.4954], ["O", 0.5696, 0.9454, 0.6469], ["O", 0.986, 0.7475, 0.6615], ["Al", 0.2725, 0.6633, 0.751], ["Al", 0.9768, 0.2472, 0.6068], ["O", 0.1445, 0.9824, 0.5748], ["Al", 0.8819, 0.7458, 0.6118], ["O", 0.1215, 0.1281, 0.8711], ["Al", 0.0409, 0.9062, 0.538], ["Al", 0.3007, 0.1079, 0.7772], ["O", 0.0341, 0.2605, 0.9452], ["O", 0.636, 0.4103, 0.6247]]}, "structure_after_r2scan_melt": {"lattice_angstrom": [[11.336, 0.0, 0.0], [0.0, 11.336, 0.0], [0.0, 0.0, 31.38]], "sites_fractional": [["Ga", 0.0085, 0.0436, 0.4594], ["Ga", 0.2347, 0.2367, 0.4497], ["Ga", 0.9653, 0.4738, 0.4596], ["Ga", 0.2735, 0.7815, 0.4474], ["Ga", 0.5619, 0.0452, 0.4612], ["Ga", 0.7662, 0.2664, 0.4455], ["Ga", 0.5064, 0.5171, 0.4476], ["Ga", 0.7288, 0.7285, 0.4471], ["As", 0.1169, 0.3796, 0.411], ["As", 0.3899, 0.125, 0.4136], ["As", 0.1196, 0.8904, 0.4124], ["As", 0.3717, 0.6315, 0.4047], ["As", 0.6253, 0.3829, 0.4039], ["As", 0.8806, 0.1293, 0.4044], ["As", 0.63, 0.8874, 0.4078], ["As", 0.876, 0.6185, 0.4082], ["Ga", 0.0031, 0.2559, 0.3617], ["Ga", 0.2582, 0.0013, 0.364], ["Ga", 0.0038, 0.7546, 0.3638], ["Ga", 0.2425, 0.4975, 0.3628], ["Ga", 0.4998, 0.2505, 0.3616], ["Ga", 0.7537, 0.0019, 0.36], ["Ga", 0.502, 0.7585, 0.362], ["Ga", 0.7535, 0.5021, 0.3603], ["As", 0.125, 0.125, 0.3161], ["As", 0.375, 0.375, 0.3161], ["As", 0.125, 0.625, 0.3161], ["As", 0.375, 0.875, 0.3161], ["As", 0.625, 0.125, 0.3161], ["As", 0.875, 0.375, 0.3161], ["As", 0.625, 0.625, 0.3161], ["As", 0.875, 0.875, 0.3161], ["Ga", 0.0, 0.0, 0.2709], ["Ga", 0.25, 0.25, 0.2709], ["Ga", 0.0, 0.5, 0.2709], ["Ga", 0.25, 0.75, 0.2709], ["Ga", 0.5, 0.0, 0.2709], ["Ga", 0.75, 0.25, 0.2709], ["Ga", 0.5, 0.5, 0.2709], ["Ga", 0.75, 0.75, 0.2709], ["As", 0.125, 0.375, 0.2258], ["As", 0.375, 0.125, 0.2258], ["As", 0.125, 0.875, 0.2258], ["As", 0.375, 0.625, 0.2258], ["As", 0.625, 0.375, 0.2258], ["As", 0.875, 0.125, 0.2258], ["As", 0.625, 0.875, 0.2258], ["As", 0.875, 0.625, 0.2258], ["Ga", 0.0, 0.25, 0.1806], ["Ga", 0.25, 0.0, 0.1806], ["Ga", 0.0, 0.75, 0.1806], ["Ga", 0.25, 0.5, 0.1806], ["Ga", 0.5, 0.25, 0.1806], ["Ga", 0.75, 0.0, 0.1806], ["Ga", 0.5, 0.75, 0.1806], ["Ga", 0.75, 0.5, 0.1806], ["As", 0.125, 0.125, 0.1355], ["As", 0.375, 0.375, 0.1355], ["As", 0.125, 0.625, 0.1355], ["As", 0.375, 0.875, 0.1355], ["As", 0.625, 0.125, 0.1355], ["As", 0.875, 0.375, 0.1355], ["As", 0.625, 0.625, 0.1355], ["As", 0.875, 0.875, 0.1355], ["Ga", 0.0026, 0.0004, 0.0941], ["Ga", 0.2459, 0.2541, 0.0882], ["Ga", 0.9993, 0.5002, 0.0875], ["Ga", 0.2464, 0.75, 0.0878], ["Ga", 0.5022, 0.9992, 0.0919], ["Ga", 0.7465, 0.2515, 0.0893], ["Ga", 0.5016, 0.4988, 0.0854], ["Ga", 0.7476, 0.7476, 0.0864], ["As", 0.1257, 0.3837, 0.039], ["As", 0.3752, 0.1238, 0.049], ["As", 0.1265, 0.8894, 0.046], ["As", 0.3741, 0.6279, 0.0402], ["As", 0.6202, 0.3676, 0.0371], ["As", 0.8782, 0.1216, 0.0508], ["As", 0.6218, 0.8799, 0.0454], ["As", 0.8755, 0.6221, 0.0381], ["Ga", 0.9801, 0.2527, 0.0024], ["Ga", 0.281, 0.983, 0.0005], ["Ga", 0.9927, 0.7873, 0.997], ["Ga", 0.212, 0.5534, 0.9937], ["Ga", 0.4814, 0.2408, 0.9965], ["Ga", 0.7682, 0.9974, 0.003], ["Ga", 0.48, 0.7769, 0.9973], ["Ga", 0.7786, 0.4646, 0.992], ["O", 0.8153, 0.092, 0.6282], ["O", 0.6928, 0.5095, 0.794], ["O", 0.4207, 0.9193, 0.573], ["O", 0.7368, 0.6832, 0.7281], ["O", 0.0506, 0.6217, 0.6024], ["O", 0.0017, 0.757, 0.8358], ["Al", 0.6307, 0.2868, 0.522], ["Al", 0.5669, 0.9855, 0.7799], ["Al", 0.0889, 0.5075, 0.9011], ["Al", 0.3612, 0.396, 0.5318], ["O", 0.0425, 0.3271, 0.5454], ["O", 0.5913, 0.1318, 0.7725], ["O", 0.8613, 0.5506, 0.8608], ["Al", 0.5902, 0.5649, 0.5236], ["Al", 0.3606, 0.153, 0.9237], ["O", 0.3807, 0.02, 0.8863], ["Al", 0.5706, 0.5725, 0.9284], ["O", 0.6526, 0.1379, 0.8711], ["Al", 0.4737, 0.8844, 0.7046], ["Al", 0.7483, 0.8716, 0.8471], ["Al", 0.5206, 0.4835, 0.6184], ["Al", 0.8168, 0.9369, 0.6224], ["Al", 0.1349, 0.4463, 0.8083], ["O", 0.4033, 0.2688, 0.7274], ["Al", 0.6685, 0.3928, 0.674], ["O", 0.1073, 0.0849, 0.567], ["O", 0.0105, 0.0918, 0.7906], ["Al", 0.0879, 0.0409, 0.9363], ["O", 0.0228, 0.3527, 0.7861], ["O", 0.3982, 0.4057, 0.5903], ["O", 0.4402, 0.7868, 0.8614], ["O", 0.8151, 0.688, 0.57], ["O", 0.8677, 0.4734, 0.7376], ["Al", 0.299, 0.1127, 0.6929], ["O", 0.0633, 0.7973, 0.7655], ["Al", 0.2345, 0.632, 0.7427], ["Al", 0.7606, 0.396, 0.7662], ["O", 0.4305, 0.9065, 0.7847], ["O", 0.8759, 0.3462, 0.4827], ["Al", 0.8814, 0.3378, 0.5412], ["O", 0.4231, 0.7393, 0.7099], ["O", 0.7696, 0.5234, 0.654], ["Al", 0.7812, 0.5527, 0.5978], ["O", 0.7607, 0.8576, 0.663], ["Al", 0.439, 0.2397, 0.5906], ["O", 0.3517, 0.1394, 0.8077], ["Al", 0.1269, 0.7658, 0.9266], ["O", 0.2788, 0.7072, 0.7906], ["O", 0.8012, 0.7718, 0.499], ["O", 0.6118, 0.8978, 0.7336], ["O", 0.1461, 0.5341, 0.8514], ["O", 0.889, 0.4634, 0.5744], ["Al", 0.074, 0.7755, 0.593], ["Al", 0.9209, 0.8296, 0.7925], ["Al", 0.9036, 0.1874, 0.6628], ["O", 0.4841, 0.2724, 0.538], ["O", 0.022, 0.6541, 0.913], ["O", 0.0469, 0.9384, 0.6937], ["O", 0.7456, 0.1031, 0.961], ["O", 0.6926, 0.9114, 0.5837], ["Al", 0.2997, 0.375, 0.7399], ["Al", 0.757, 0.4813, 0.8887], ["O", 0.221, 0.4976, 0.5543], ["O", 0.1189, 0.5421, 0.7623], ["O", 0.5494, 0.5022, 0.6757], ["O", 0.7867, 0.7768, 0.8923], ["O", 0.7753, 0.7591, 0.8075], ["O", 0.1975, 0.0819, 0.736], ["O", 0.1988, 0.8102, 0.8798], ["O", 0.5839, 0.7157, 0.9517], ["O", 0.9593, 0.8978, 0.6005], ["Al", 0.0577, 0.4932, 0.5598], ["Al", 0.7525, 0.8451, 0.7162], ["O", 0.2597, 0.2329, 0.6579], ["O", 0.6172, 0.9317, 0.9164], ["Al", 0.5563, 0.502, 0.8205], ["O", 0.997, 0.5671, 0.5103], ["O", 0.615, 0.9301, 0.8315], ["O", 0.7799, 0.2832, 0.6579], ["O", 0.3408, 0.811, 0.4951], ["Al", 0.8354, 0.5905, 0.6985], ["O", 0.0436, 0.8039, 0.5381], ["O", 0.7222, 0.5298, 0.9413], ["Al", 0.6841, 0.662, 0.7806], ["O", 0.8799, 0.9453, 0.8357], ["O", 0.8645, 0.8966, 0.7473], ["Al", 0.2437, 0.9551, 0.8662], ["Al", 0.2893, 0.5142, 0.6038], ["O", 0.5291, 0.6487, 0.796], ["Al", 0.1594, 0.213, 0.5341], ["O", 0.0463, 0.2186, 0.6408], ["Al", 0.1531, 0.7791, 0.817], ["O", 0.8185, 0.8507, 0.978], ["Al", 0.7074, 0.8137, 0.939], ["O", 0.4512, 0.495, 0.9421], ["O", 0.2714, 0.3728, 0.7975], ["Al", 0.5036, 0.918, 0.8751], ["O", 0.9309, 0.0075, 0.5073], ["O", 0.4752, 0.9028, 0.6476], ["O", 0.2378, 0.0688, 0.9507], ["O", 0.7821, 0.3322, 0.8896], ["O", 0.1585, 0.3436, 0.7205], ["Al", 0.7668, 0.2196, 0.8512], ["O", 0.7532, 0.253, 0.5596], ["O", 0.1311, 0.1419, 0.4809], ["O", 0.1665, 0.683, 0.6955], ["Al", 0.1351, 0.3364, 0.6651], ["Al", 0.046, 0.0417, 0.7345], ["O", 0.6505, 0.3463, 0.7302], ["O", 0.5601, 0.9502, 0.5061], ["O", 0.1416, 0.6991, 0.9792], ["O", 0.6542, 0.1843, 0.4791], ["Al", 0.0123, 0.9679, 0.5519], ["O", 0.5882, 0.3336, 0.6257], ["O", 0.9452, 0.1724, 0.7186], ["O", 0.6667, 0.4306, 0.5114], ["O", 0.2139, 0.8057, 0.6083], ["Al", 0.5351, 0.2645, 0.7566], ["O", 0.8747, 0.3446, 0.9713], ["Al", 0.3393, 0.398, 0.9284], ["O", 0.8058, 0.2709, 0.7971], ["Al", 0.0772, 0.5814, 0.6601], ["O", 0.1092, 0.0378, 0.8795], ["Al", 0.4607, 0.8446, 0.525], ["O", 0.264, 0.308, 0.5028], ["O", 0.2639, 0.0244, 0.6427], ["O", 0.5666, 0.7274, 0.5388], ["O", 0.3707, 0.8741, 0.9744], ["O", 0.556, 0.1257, 0.6057], ["O", 0.9066, 0.1667, 0.8698], ["O", 0.9561, 0.6813, 0.6853], ["O", 0.5012, 0.3589, 0.8064], ["Al", 0.4316, 0.6004, 0.6868], ["Al", 0.548, 0.9667, 0.6018], ["Al", 0.986, 0.0551, 0.8448], ["O", 0.6033, 0.5248, 0.8738], ["Al", 0.0279, 0.4341, 0.7353], ["O", 0.2126, 0.4905, 0.9379], ["Al", 0.7075, 0.7905, 0.5475], ["O", 0.0271, 0.3727, 0.9024], ["Al", 0.3101, 0.0202, 0.7748], ["Al", 0.9126, 0.6853, 0.8732], ["O", 0.2825, 0.2059, 0.5761], ["Al", 0.924, 0.7041, 0.5257], ["Al", 0.9213, 0.2745, 0.915], ["Al", 0.1839, 0.1407, 0.6161], ["O", 0.5077, 0.145, 0.9464], ["O", 0.1884, 0.4703, 0.6409], ["Al", 0.6381, 0.0918, 0.9229], ["O", 0.3506, 0.2893, 0.8844], ["O", 0.0113, 0.4483, 0.6795], ["O", 0.0515, 0.8926, 0.9485], ["O", 0.3384, 0.5223, 0.725], ["Al", 0.9453, 0.2222, 0.7749], ["O", 0.6177, 0.6243, 0.468], ["O", 0.3997, 0.5947, 0.63], ["O", 0.6265, 0.5423, 0.5825], ["O", 0.2121, 0.9315, 0.8112], ["Al", 0.4209, 0.7624, 0.8071], ["Al", 0.0478, 0.7931, 0.7095], ["O", 0.3965, 0.0135, 0.7202], ["Al", 0.3288, 0.8985, 0.6192], ["O", 0.0024, 0.1637, 0.9511], ["Al", 0.7006, 0.2132, 0.6139], ["Al", 0.3671, 0.2784, 0.8274], ["O", 0.3452, 0.2802, 0.9649], ["O", 0.4456, 0.5053, 0.5053]]}, "structure_after_r2scan": {"lattice_angstrom": [[11.336, 0.0, 0.0], [0.0, 11.336, 0.0], [0.0, 0.0, 31.38]], "sites_fractional": [["Ga", 0.0127, 0.0424, 0.4612], ["Ga", 0.2356, 0.239, 0.4504], ["Ga", 0.9643, 0.4746, 0.4602], ["Ga", 0.2716, 0.7735, 0.4472], ["Ga", 0.5597, 0.0459, 0.4615], ["Ga", 0.7642, 0.2654, 0.4462], ["Ga", 0.5073, 0.5197, 0.4477], ["Ga", 0.7267, 0.7319, 0.4488], ["As", 0.1179, 0.3812, 0.4107], ["As", 0.388, 0.1254, 0.4136], ["As", 0.1185, 0.887, 0.4133], ["As", 0.3713, 0.629, 0.4038], ["As", 0.6235, 0.3805, 0.405], ["As", 0.8826, 0.1276, 0.4062], ["As", 0.6295, 0.8879, 0.4084], ["As", 0.8739, 0.6187, 0.4092], ["Ga", 0.0031, 0.2546, 0.3613], ["Ga", 0.2546, 0.0017, 0.3647], ["Ga", 0.0023, 0.7512, 0.3642], ["Ga", 0.245, 0.4983, 0.3614], ["Ga", 0.4988, 0.2489, 0.3622], ["Ga", 0.7548, 0.0008, 0.361], ["Ga", 0.5048, 0.7585, 0.3615], ["Ga", 0.7507, 0.5019, 0.3605], ["As", 0.125, 0.125, 0.3161], ["As", 0.375, 0.375, 0.3161], ["As", 0.125, 0.625, 0.3161], ["As", 0.375, 0.875, 0.3161], ["As", 0.625, 0.125, 0.3161], ["As", 0.875, 0.375, 0.3161], ["As", 0.625, 0.625, 0.3161], ["As", 0.875, 0.875, 0.3161], ["Ga", 0.0, 0.0, 0.2709], ["Ga", 0.25, 0.25, 0.2709], ["Ga", 0.0, 0.5, 0.2709], ["Ga", 0.25, 0.75, 0.2709], ["Ga", 0.5, 0.0, 0.2709], ["Ga", 0.75, 0.25, 0.2709], ["Ga", 0.5, 0.5, 0.2709], ["Ga", 0.75, 0.75, 0.2709], ["As", 0.125, 0.375, 0.2258], ["As", 0.375, 0.125, 0.2258], ["As", 0.125, 0.875, 0.2258], ["As", 0.375, 0.625, 0.2258], ["As", 0.625, 0.375, 0.2258], ["As", 0.875, 0.125, 0.2258], ["As", 0.625, 0.875, 0.2258], ["As", 0.875, 0.625, 0.2258], ["Ga", 0.0, 0.25, 0.1806], ["Ga", 0.25, 0.0, 0.1806], ["Ga", 0.0, 0.75, 0.1806], ["Ga", 0.25, 0.5, 0.1806], ["Ga", 0.5, 0.25, 0.1806], ["Ga", 0.75, 0.0, 0.1806], ["Ga", 0.5, 0.75, 0.1806], ["Ga", 0.75, 0.5, 0.1806], ["As", 0.125, 0.125, 0.1355], ["As", 0.375, 0.375, 0.1355], ["As", 0.125, 0.625, 0.1355], ["As", 0.375, 0.875, 0.1355], ["As", 0.625, 0.125, 0.1355], ["As", 0.875, 0.375, 0.1355], ["As", 0.625, 0.625, 0.1355], ["As", 0.875, 0.875, 0.1355], ["Ga", 0.0051, 0.9985, 0.0933], ["Ga", 0.247, 0.2534, 0.0884], ["Ga", 0.9992, 0.4999, 0.0873], ["Ga", 0.2511, 0.7472, 0.0885], ["Ga", 0.503, 0.9967, 0.0919], ["Ga", 0.7454, 0.2491, 0.089], ["Ga", 0.501, 0.4956, 0.0864], ["Ga", 0.7506, 0.7444, 0.0867], ["As", 0.1242, 0.3784, 0.0393], ["As", 0.3724, 0.1142, 0.0489], ["As", 0.1241, 0.8814, 0.0459], ["As", 0.3735, 0.6214, 0.0403], ["As", 0.6197, 0.3614, 0.0372], ["As", 0.8791, 0.1176, 0.05], ["As", 0.6227, 0.8771, 0.0446], ["As", 0.875, 0.6182, 0.0373], ["Ga", 0.9837, 0.2453, 0.0016], ["Ga", 0.2816, 0.9711, 0.0006], ["Ga", 0.9873, 0.7819, 0.997], ["Ga", 0.2111, 0.5462, 0.994], ["Ga", 0.4759, 0.2295, 0.9966], ["Ga", 0.7691, 0.9906, 0.0025], ["Ga", 0.4843, 0.7675, 0.9979], ["Ga", 0.7782, 0.453, 0.9931], ["O", 0.8143, 0.0837, 0.6298], ["O", 0.6867, 0.4863, 0.7957], ["O", 0.4234, 0.9105, 0.5744], ["O", 0.7241, 0.6533, 0.7257], ["O", 0.0481, 0.6189, 0.6029], ["O", 0.9992, 0.7343, 0.8373], ["Al", 0.6316, 0.2834, 0.5234], ["Al", 0.5679, 0.967, 0.7806], ["Al", 0.0878, 0.4875, 0.9021], ["Al", 0.3601, 0.3956, 0.532], ["O", 0.0433, 0.3218, 0.5465], ["O", 0.5919, 0.1125, 0.7711], ["O", 0.85, 0.5355, 0.8621], ["Al", 0.59, 0.5603, 0.5249], ["Al", 0.3558, 0.1396, 0.9242], ["O", 0.3762, 0.0071, 0.8862], ["Al", 0.566, 0.5596, 0.9292], ["O", 0.6411, 0.1245, 0.8715], ["Al", 0.4728, 0.8721, 0.7059], ["Al", 0.7489, 0.8489, 0.8453], ["Al", 0.5143, 0.4805, 0.6192], ["Al", 0.8167, 0.9283, 0.6233], ["Al", 0.1283, 0.4327, 0.8103], ["O", 0.3938, 0.2513, 0.727], ["Al", 0.659, 0.3804, 0.674], ["O", 0.1074, 0.0798, 0.5694], ["O", 0.0087, 0.0792, 0.7896], ["Al", 0.0839, 0.0293, 0.9354], ["O", 0.0131, 0.34, 0.7878], ["O", 0.3952, 0.4058, 0.5902], ["O", 0.4356, 0.7761, 0.8617], ["O", 0.8111, 0.6807, 0.5705], ["O", 0.8576, 0.4524, 0.7382], ["Al", 0.3069, 0.1166, 0.6954], ["O", 0.0683, 0.7814, 0.768], ["Al", 0.2189, 0.6251, 0.7443], ["Al", 0.749, 0.3745, 0.7662], ["O", 0.4291, 0.8903, 0.7848], ["O", 0.8773, 0.3427, 0.4832], ["Al", 0.8813, 0.3285, 0.5419], ["O", 0.4226, 0.7276, 0.7113], ["O", 0.76, 0.5067, 0.6528], ["Al", 0.7757, 0.5433, 0.5976], ["O", 0.7548, 0.8469, 0.6621], ["Al", 0.4434, 0.2384, 0.5916], ["O", 0.3565, 0.1255, 0.8067], ["Al", 0.1212, 0.7479, 0.9259], ["O", 0.2739, 0.6903, 0.7929], ["O", 0.8001, 0.7749, 0.5007], ["O", 0.614, 0.8795, 0.7351], ["O", 0.1525, 0.5154, 0.8539], ["O", 0.8892, 0.455, 0.575], ["Al", 0.0732, 0.7729, 0.5948], ["Al", 0.9216, 0.7991, 0.7927], ["Al", 0.9002, 0.1832, 0.664], ["O", 0.4846, 0.2731, 0.5385], ["O", 0.0185, 0.6316, 0.9141], ["O", 0.0405, 0.935, 0.6964], ["O", 0.7453, 0.0913, 0.9591], ["O", 0.6934, 0.9068, 0.5844], ["Al", 0.2908, 0.3622, 0.7412], ["Al", 0.7462, 0.4616, 0.8893], ["O", 0.216, 0.496, 0.5549], ["O", 0.1066, 0.5305, 0.7653], ["O", 0.5408, 0.4907, 0.6761], ["O", 0.7878, 0.7663, 0.892], ["O", 0.7711, 0.7347, 0.8071], ["O", 0.2024, 0.081, 0.7375], ["O", 0.1936, 0.7954, 0.8793], ["O", 0.5863, 0.704, 0.9525], ["O", 0.9588, 0.8943, 0.6023], ["Al", 0.0544, 0.4887, 0.5598], ["Al", 0.7429, 0.8114, 0.714], ["O", 0.2561, 0.233, 0.6594], ["O", 0.6117, 0.9184, 0.9168], ["Al", 0.5488, 0.4845, 0.8217], ["O", 0.9928, 0.5665, 0.5109], ["O", 0.6153, 0.914, 0.8321], ["O", 0.7724, 0.2743, 0.6588], ["O", 0.3405, 0.8054, 0.4952], ["Al", 0.8359, 0.5648, 0.697], ["O", 0.0382, 0.8009, 0.5395], ["O", 0.7119, 0.5075, 0.9425], ["Al", 0.6792, 0.6368, 0.7794], ["O", 0.8781, 0.9243, 0.8293], ["O", 0.8741, 0.8343, 0.741], ["Al", 0.2416, 0.9424, 0.8668], ["Al", 0.2824, 0.5123, 0.6049], ["O", 0.5253, 0.6304, 0.7971], ["Al", 0.1616, 0.2094, 0.5358], ["O", 0.0425, 0.2153, 0.6416], ["Al", 0.1508, 0.7676, 0.8189], ["O", 0.8164, 0.8437, 0.9767], ["Al", 0.7056, 0.8041, 0.9386], ["O", 0.4453, 0.4813, 0.9423], ["O", 0.2625, 0.357, 0.7979], ["Al", 0.5006, 0.9073, 0.8752], ["O", 0.9346, 0.0097, 0.5093], ["O", 0.4763, 0.8943, 0.6492], ["O", 0.2328, 0.0558, 0.9506], ["O", 0.7758, 0.3128, 0.8906], ["O", 0.1489, 0.3361, 0.7213], ["Al", 0.7593, 0.2003, 0.8522], ["O", 0.752, 0.2468, 0.5611], ["O", 0.1335, 0.1402, 0.482], ["O", 0.1525, 0.679, 0.6968], ["Al", 0.1302, 0.3332, 0.6658], ["Al", 0.0531, 0.0461, 0.7331], ["O", 0.6394, 0.329, 0.7296], ["O", 0.5572, 0.9477, 0.5055], ["O", 0.1419, 0.6892, 0.9785], ["O", 0.6526, 0.1809, 0.4796], ["Al", 0.0113, 0.9637, 0.5532], ["O", 0.5769, 0.3221, 0.6255], ["O", 0.9424, 0.167, 0.7201], ["O", 0.6688, 0.4271, 0.5117], ["O", 0.2132, 0.8044, 0.6097], ["Al", 0.5255, 0.2418, 0.7576], ["O", 0.8771, 0.337, 0.971], ["Al", 0.3346, 0.3845, 0.9293], ["O", 0.7949, 0.2506, 0.7975], ["Al", 0.0702, 0.5818, 0.6605], ["O", 0.1042, 0.0218, 0.8787], ["Al", 0.4608, 0.8414, 0.5254], ["O", 0.2629, 0.3065, 0.5031], ["O", 0.2716, 0.0245, 0.6445], ["O", 0.5665, 0.725, 0.5391], ["O", 0.3756, 0.8642, 0.9752], ["O", 0.5572, 0.1151, 0.6049], ["O", 0.8993, 0.1444, 0.869], ["O", 0.9426, 0.6707, 0.6827], ["O", 0.4929, 0.3414, 0.8068], ["Al", 0.4231, 0.5892, 0.6889], ["Al", 0.5508, 0.9576, 0.6039], ["Al", 0.9816, 0.0355, 0.8432], ["O", 0.5955, 0.5078, 0.8747], ["Al", 0.0199, 0.4239, 0.737], ["O", 0.2087, 0.4749, 0.9397], ["Al", 0.706, 0.7879, 0.548], ["O", 0.0222, 0.3539, 0.9003], ["Al", 0.3108, 0.0072, 0.7746], ["Al", 0.91, 0.6658, 0.8754], ["O", 0.2853, 0.2027, 0.5781], ["Al", 0.9212, 0.7017, 0.527], ["Al", 0.9151, 0.2581, 0.9161], ["Al", 0.1867, 0.1363, 0.618], ["O", 0.5015, 0.1298, 0.9482], ["O", 0.1813, 0.4672, 0.642], ["Al", 0.6319, 0.0778, 0.9237], ["O", 0.3422, 0.2716, 0.8855], ["O", 0.0006, 0.4502, 0.6807], ["O", 0.0475, 0.8773, 0.9469], ["O", 0.326, 0.5128, 0.7258], ["Al", 0.937, 0.2108, 0.7765], ["O", 0.6203, 0.6219, 0.4695], ["O", 0.3932, 0.5914, 0.6317], ["O", 0.6214, 0.5361, 0.583], ["O", 0.2149, 0.9204, 0.812], ["Al", 0.4162, 0.7454, 0.808], ["Al", 0.0203, 0.7893, 0.713], ["O", 0.3973, 0.0047, 0.7202], ["Al", 0.3296, 0.8951, 0.621], ["O", 0.9989, 0.1513, 0.9511], ["Al", 0.6981, 0.1997, 0.6141], ["Al", 0.3592, 0.2634, 0.8284], ["O", 0.3397, 0.267, 0.9655], ["O", 0.4463, 0.5041, 0.5049]]}, "definitions": "The barrier for holes is the channel's valence edge less the insulator's, and that for electrons is the insulator's conduction edge less the channel's. By our own rule, the glass's valence edge passes over one filled level for every 20 anions, which in oxides usually puts it 0.2 to 0.7 eV under the highest, and with nitrogen can put it further. Its conduction edge passes over up to as many empty levels that are spread over fewer than ten atoms.", "run_times": ["r²SCAN and HSE06 on the channel's crystal in our DFT code (8 atoms): 46 s on 16 vCPUs (Intel Xeon).", "melt, quench and vibrations of the glass with PET-MAD, 6 runs (125 atoms): 1,840 to 2,189 s each on 4 vCPUs (Intel Xeon).", "r²SCAN relaxation of the glass in our DFT code, 6 runs (125 atoms): 111 to 282 s each on 16 vCPUs (AMD EPYC, Intel Xeon).", "levels of the glass in our DFT code, once with HSE06 and twice with dielectric-dependent PBE0, 6 runs (125 atoms): 141 to 354 s each on 16 vCPUs (AMD EPYC, Intel Xeon).", "melt and quench of the insulator on the channel with PET-MAD, 10 runs (255 atoms): 666 to 1,733 s each on 16 vCPUs (AMD EPYC, Intel Xeon).", "r²SCAN dynamics of the stack in our DFT code, 390 runs (255 atoms): 588 to 5,120 s each on 16 vCPUs (AMD EPYC, Intel Xeon).", "r²SCAN relaxation of the stack in our DFT code, 20 runs (255 atoms): 147 to 330 s each on 16 vCPUs (AMD EPYC, Intel Xeon)."]}